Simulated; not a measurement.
{"formula": "BaScAs", "space_group": "P4/nmm", "property": "relaxed structure and formation energy", "method": {"name": "r²SCAN+rVV10", "program": "dft", "known_error": "On layered crystals in our tests, it missed measured formation enthalpies by 0.08 eV per atom and volumes by 1.9% on average. Its competing phases and elements may have used any of our builds. Put on one zero, their energies agreed within 0.13 meV per atom in nine of ten, but about one magnetic run in fifty ended in another state."}, "notes": ["A learned potential took the relaxation's first steps, and DFT finished it. No distortion of lower symmetry was looked for, except any that an order of spins or orbitals brings, so the crystal may be unstable against one.", "The hull is built from a list of measured and predicted phases of these elements, in the same method. Most of those were relaxed by a learned potential and then loosely by DFT, which in a few left the potential's cell as it was.", "In our tests the cohesive energies of 22 transition metals missed by 0.4 eV per atom on average, and a compound carries its elements' errors in proportion.", "The states at the Fermi level are averaged over about 0.1 eV.", "Our list of phases has no other structure of this formula, so none was compared.", "r²SCAN+rVV10 can give a metal moments that are too large, or that the real one lacks, and can choose the wrong order."], "values": {"formation_energy_eV_per_atom": -1.11, "energy_above_hull_meV_per_atom": 27, "cohesive_energy_eV_per_atom": 4.28, "band_gap_eV": 0.0, "states_at_fermi_level_per_eV_per_atom": 0.73, "unenhanced_sommerfeld_coefficient_mJ_per_K2_per_mol_of_atoms": 1.71, "density_g_per_cm3": 4.31, "volume_Å3_per_atom": 33.02, "magnetic_order": "ferromagnetic", "kind_of_order_is_decided_in_this_method": true, "net_moment_μB_per_formula_unit": 0.84, "dimensions_of_bonding": 2, "is_polar": false, "nearest_neighbours_Å": {"Sc–As": 2.79, "Ba–As": 3.41}, "neighbours": {"Ba": "4 As at 3.41 Å [BaAs₄, all to one side, with angles of 79 and 128°]", "Sc": "4 As at 2.79 Å and 4 Sc at 3.07 Å [ScAs₄ tetrahedron, angles 102 to 113°]", "As": "4 Sc at 2.79 Å and 4 Ba at 3.41 Å"}, "shortest_distances_of_other_pairs_Å": {"Ba–Sc": 3.9}, "lowest_mixture_of_other_formulas": [{"formula": "Ba5As3", "space_group": "P6_3/mcm", "share_of_atoms": 0.533, "formation_energy_eV_per_atom": -1.288, "structure_is_from": "the Materials Project"}, {"formula": "Sc7As3", "space_group": "I4/mcm", "share_of_atoms": 0.444, "formation_energy_eV_per_atom": -1.014, "structure_is_from": "the Materials Project"}, {"formula": "Sc", "share_of_atoms": 0.022}], "energy_above_that_mixture_meV_per_atom": 27}, "structure": {"origin_choice": 2, "cell": {"a": 4.342, "c": 10.506}, "sites": [["Ba", "2c", 0.25, 0.25, 0.3081], ["Sc", "2a", 0.75, 0.25, 0], ["As", "2c", 0.25, 0.25, 0.8338]], "relaxed_in": "r²SCAN+rVV10", "before_relaxation": {"source": "a calculated one from the Alexandria database", "space_group": "P4/nmm", "origin_choice": 2, "cell": {"a": 4.382, "c": 10.499}, "sites": [["Ba", "2c", 0.25, 0.25, 0.308], ["Sc", "2a", 0.75, 0.25, 0], ["As", "2c", 0.25, 0.25, 0.8363]]}}, "notes_on_the_results": {"notes": ["Through its 4 As, Ba shares edges with 4 Ba and 4 Sc, and corners with 4 Ba (Ba–As–Ba 128°) and 8 Sc. Through its 4 As, Sc shares edges with 4 Ba and 4 Sc, and corners with 8 Ba and 4 Sc (Sc–As–Sc 102°).", "The strongest bonds, judged by their lengths, form layers, and the shortest contact between those is Ba–Ba at 5.07 Å.", "The formation energy is relative to bcc Ba, hcp Sc (ferromagnetic in r²SCAN+rVV10, unlike the real metal; the moments lower that metal by about 40 meV per Sc atom) and grey As.", "The relaxed crystal is itself among the listed phases, one from Alexandria."]}, "run_times": {"relaxation_and_ground_state": ["The learned potential PET-MAD, first guess at the structure, which DFT may not use (6 atoms): 12 s on 4 vCPUs (AMD EPYC).", "r²SCAN+rVV10 single point, 4 runs (6 atoms): from 8 s (256 k-points, light settings) to 42 s (324 k-points, spin-polarised, light settings) on 4 vCPUs (AMD EPYC), summing to 89 s.", "r²SCAN+rVV10 single point, 7 runs (spin-polarised, light settings): from 9 s (12 atoms, 128 k-points) to 45 s (24 atoms, 81 k-points) on 16 vCPUs (AMD EPYC), summing to 2.2 min.", "r²SCAN+rVV10 relaxation, 7 runs (spin-polarised): from 16 s (6 atoms, 196 k-points, 6 steps) to 83 s (24 atoms, 128 k-points, 4 steps) on 16 vCPUs (AMD EPYC), summing to 4.8 min.", "r²SCAN+rVV10 single point (6 atoms, 256 k-points, spin-polarised, light settings): 83 s on 4 vCPUs (AMD EPYC).", "r²SCAN+rVV10 single point with band energies (6 atoms, 512 k-points, bands at 115 k-points, spin-polarised): 24 s on 16 vCPUs (AMD EPYC).", "Together these used 2.2 vCPU-hours."]}}